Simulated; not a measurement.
{"formula": "C17H16O4", "space_group": "P1", "property": "spin–orbit splittings at the band edges", "method": {"name": "r²SCAN with spin–orbit coupling", "program": "dft", "known_error": "In our tests on 11 semiconductors with no atom heavier than tellurium, r²SCAN's split-off energies were typically 5% under the measured ones (in Carrier and Wei, arXiv:cond-mat/0403409), while its gaps are usually too narrow, and its spin splittings have had only one test against measurement (Sakano et al., arXiv:1205.3005)."}, "notes": ["The bands, and so the gap, were made self-consistent with spin–orbit coupling, with no atom moved.", "Coordinates of k are in the reciprocal axes of the conventional cell.", "The remaining notes are on the crystal's structure and ground state.", "In a crystal of molecules, the gap in r²SCAN+rVV10 was typically 35 to 45% narrower than by G₀W₀ in our tests."], "values": {"r²SCAN_gap_without_the_coupling_eV": 3.16, "r²SCAN_gap_with_the_coupling_eV": 3.16, "valence_top_at": "near k = (0.5, −0.25, 0.08)", "conduction_bottom_at": "zone-boundary point k = (0, 0, 0.5)", "valence_spin_splitting_meV": 0, "conduction_spin_splitting_meV": 0, "conduction_spin_splitting_coefficient_α_eV_Å": "under 0.05"}, "structure": {"cell": {"a": 4.574, "b": 8.067, "c": 9.06, "alpha": 92.71, "beta": 94.5, "gamma": 104.85}, "sites": [["C", "1a", 0, 0, 0], ["C", "1a", -0.0127, 0.3733, 0.5214], ["C", "1a", 0.0762, 0.378, 0.221], ["C", "1a", 0.1124, 0.2523, 0.4539], ["C", "1a", 0.1553, 0.2516, 0.3035], ["C", "1a", 0.268, 0.1108, 0.2319], ["C", "1a", 0.2891, 0.1264, 0.0635], ["C", "1a", 0.3241, 0.3084, 0.0185], ["C", "1a", 0.4668, 0.7444, 0.9421], ["C", "1a", 0.5608, 0.8909, 0.5709], ["C", "1a", 0.5926, 0.8403, 0.8272], ["C", "1a", 0.6046, 0.7756, 0.0867], ["C", "1a", 0.7974, 0.4747, 0.7344], ["C", "1a", 0.8618, 0.9713, 0.8559], ["C", "1a", 0.8749, 0.9033, 0.1127], ["C", "1a", 0.9116, 0.5, 0.438], ["C", "1a", 0.9609, 0.5026, 0.289], ["H", "1a", 0.1718, 0.1548, 0.5198], ["H", "1a", 0.296, 0.3103, 0.8981], ["H", "1a", 0.2554, 0.6462, 0.9184], ["H", "1a", 0.4051, 0.8395, 0.4725], ["H", "1a", 0.4857, 0.0856, 0.0293], ["H", "1a", 0.4801, 0.1011, 0.2907], ["H", "1a", 0.5483, 0.3899, 0.06], ["H", "1a", 0.4994, 0.7036, 0.1753], ["H", "1a", 0.5817, 0.0286, 0.5907], ["H", "1a", 0.564, 0.4512, 0.6837], ["H", "1a", 0.786, 0.8734, 0.5539], ["H", "1a", 0.7983, 0.4489, 0.851], ["H", "1a", 0.8149, 0.5959, 0.4873], ["H", "1a", 0.9192, 0.6083, 0.7239], ["H", "1a", 0.96, 0.0499, 0.7695], ["H", "1a", 0.9094, 0.6016, 0.223], ["O", "1a", 0.0446, 0.9463, 0.2468], ["O", "1a", 0.098, 0.3839, 0.0716], ["O", "1a", 0.4354, 0.7976, 0.6902], ["O", "1a", 0.9486, 0.3597, 0.6682]], "relaxed_in": "r²SCAN+rVV10", "starting_structure": "a measured one from the Crystallography Open Database"}, "ground_state": {"method": "r²SCAN+rVV10", "program": "dft", "energy_above_hull_meV_per_atom": 229, "magnetic_order": "none"}, "notes_on_the_results": {"notes": ["Without the coupling, neither edge is a threefold level that lies clear of the other bands, so no split-off energy is given.", "Spins at the valence edge: the band's two branches lie within 1 meV of each other. The edge is a valley away from the k-points at which time reversal makes them meet, so it has no linear coefficient.", "Spins at the conduction edge: the band's two branches lie within 1 meV of each other. Near the zone-boundary point k = (0, 0, 0.5) they have no splitting that is linear in k, or one with a coefficient under 0.05 eV Å.", "The remaining notes are on the crystal's structure and ground state.", "Its volume ends 7% smaller than in the measured structure from which it began. The calculation leaves out thermal and zero-point expansion."]}, "run_times": {"this_property": ["r²SCAN single point, 2 runs (37 atoms): 9 s (30 k-points) and 14 s (128 k-points) on 16 vCPUs (AMD EPYC).", "r²SCAN single point with band energies, 3 runs (37 atoms, 30 k-points): from 9 s (bands at 30 k-points) to 22 s (bands at 136 k-points) on 16 vCPUs (AMD EPYC), summing to 44 s.", "r²SCAN+SOC single point with band energies (37 atoms, 30 k-points, with a search for the band edges over many further k-points): 53 s on 16 vCPUs (AMD EPYC).", "Together these used 32 vCPU-minutes."]}}